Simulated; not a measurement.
{"formula": "MnPd5Au2", "space_group": "I4/mmm", "property": "relaxed structure and formation energy", "method": {"name": "r²SCAN", "program": "dft", "known_error": "On magnetic metals in our tests, it missed measured formation enthalpies by 0.08 eV per atom and volumes by 2% on average. Its competing phases and elements may have used any of our builds. Put on one zero, their energies agreed within 0.13 meV per atom in nine of ten, but about one magnetic run in fifty ended in another state."}, "notes": ["A learned potential took the relaxation's first steps, and DFT finished it. No distortion of lower symmetry was looked for, except any that an order of spins or orbitals brings, so the crystal may be unstable against one.", "The values with spin–orbit coupling rest on a further run, with no atom moved and the spins started along c. All the others leave it out.", "The hull is built from a list of measured and predicted phases of these elements, in the same method. Most of those were relaxed by a learned potential and then loosely by DFT, which in a few left the potential's cell as it was.", "In our tests the cohesive energies of 22 transition metals missed by 0.4 eV per atom on average, and a compound carries its elements' errors in proportion.", "The states at the Fermi level are averaged over about 0.1 eV.", "A label such as Pd1 counts that element's sites, in the structure's order.", "The formation energy is relative to antiferromagnetic δ-Mn (lower in r²SCAN than its usual form), fcc Pd (ferromagnetic in r²SCAN, unlike the real metal; the moments lower that metal by about 10 meV per Pd atom) and fcc Au.", "r²SCAN can give a metal moments that are too large, or that the real one lacks, and can choose the wrong order."], "structure": {"cell": {"a": 5.639, "c": 7.819}, "sites": [["Mn", "2a", 0, 0, 0], ["Pd", "2b", 0, 0, 0.5], ["Pd", "8f", 0.25, 0.25, 0.25], ["Au", "4c", 0, 0.5, 0]], "relaxed_in": "r²SCAN", "before_relaxation": {"source": "a calculated one from the Alexandria database", "space_group": "I4/mmm", "cell": {"a": 5.693, "c": 7.885}, "sites": [["Mn", "2a", 0, 0, 0], ["Pd", "2b", 0, 0, 0.5], ["Pd", "8f", 0.25, 0.25, 0.25], ["Au", "4c", 0, 0.5, 0]]}}, "values": {"formation_energy_eV_per_atom": -0.242, "energy_above_hull_meV_per_atom": 7, "cohesive_energy_eV_per_atom": 4.06, "band_gap_eV": 0.0, "states_at_fermi_level_per_eV_per_atom": 0.58, "unenhanced_sommerfeld_coefficient_mJ_per_K2_per_mol_of_atoms": 1.36, "density_g_per_cm3": 13.1, "volume_Å3_per_atom": 15.54, "magnetic_order": "antiferromagnetic", "kind_of_order_is_decided_in_this_method": true, "net_moment_μB_per_formula_unit": 0.0, "formation_energy_with_spin_orbit_eV_per_atom": -0.249, "band_gap_with_spin_orbit_eV": 0.0, "states_at_fermi_level_with_spin_orbit_per_eV_per_atom": 0.59, "dimensions_of_bonding": 3, "is_polar": false, "nearest_neighbours_Å": {"Mn–Pd": 2.79, "Pd–Au": 2.79, "Pd–Pd": 2.79}, "neighbours": {"Mn": "8 Pd at 2.79 Å and 4 Au at 2.82 Å [cuboctahedron]", "Pd1": "8 Pd at 2.79 Å and 4 Au at 2.82 Å [cuboctahedron]", "Pd2": "2 Mn at 2.79 Å, 4 Au at 2.79 Å and 6 Pd (2 at 2.79 and 4 at 2.82 Å) [cuboctahedron]", "Au": "10 Pd (8 at 2.79 and 2 at 2.82 Å) and 2 Mn at 2.82 Å [cuboctahedron]"}, "shortest_distances_of_other_pairs_Å": {"Au–Au": 3.91}, "lowest_mixture_of_other_formulas": [{"formula": "MnPd3Au2", "space_group": "Cmmm", "share_of_atoms": 0.375, "formation_energy_eV_per_atom": -0.315, "structure_is_by_analogy": true}, {"formula": "MnPd5", "space_group": "Cmmm", "share_of_atoms": 0.375, "formation_energy_eV_per_atom": -0.261, "structure_is_by_analogy": true}, {"formula": "PdAu", "space_group": "I4_1/amd", "share_of_atoms": 0.25, "formation_energy_eV_per_atom": -0.111, "structure_is_from": "our own calculations"}], "energy_above_that_mixture_meV_per_atom": 2}, "notes_on_the_results": {"notes": ["The crystal lies 7 meV per atom above another structure of this formula, one built by analogy with a form of Mg₂MnPd₅, in space group Pbam. That structure has a formation energy of −0.249 eV per atom and 15.5 Å³ per atom, and is listed with 16 atoms in its primitive cell. On its own mesh of k-points, that structure's gap is zero in r²SCAN."]}, "run_times": {"relaxation_and_ground_state": ["The learned potential PET-OMat, first guess at the structure, which DFT may not use (8 atoms): 10 s on 4 vCPUs (Intel Xeon).", "r²SCAN single point, 6 runs (spin-polarised): from 16 s (8 atoms, 75 k-points) to 48 s (8 atoms, 9×9×9 k-mesh) on 4 vCPUs (Intel Xeon), summing to 2.7 min.", "r²SCAN single point, 4 runs (spin-polarised): from 7 s (8 atoms, 10×10×10 k-mesh) to 80 s (16 atoms, 500 k-points) on 16 vCPUs, summing to 2.2 min.", "r²SCAN relaxation, 2 runs (8 atoms, spin-polarised, 5 steps): 16 s (9×9×9 k-mesh) and 20 s (7×7×7 k-mesh) on 16 vCPUs (Intel Xeon).", "r²SCAN single point with band energies (16 atoms, 500 k-points, bands at 172 k-points, spin-polarised): 1.9 min on 16 vCPUs (Intel Xeon).", "r²SCAN single point with density of states (16 atoms, 72 k-points, 576-point k-mesh for the density of states, spin-polarised): 48 s on 16 vCPUs (Intel Xeon).", "r²SCAN+SOC single point with density of states (16 atoms, 72 k-points, 576-point k-mesh for the density of states): 2.1 min on 16 vCPUs (Intel Xeon).", "Together these used 2.2 vCPU-hours."]}}